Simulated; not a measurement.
{"formula": "Y4OsCl4", "space_group": "C2/c", "property": "band gap", "method": {"name": "HSE06, without phonons or spin–orbit coupling, but for the values that name the coupling", "program": "dft", "known_error": "In our tests on 13 compounds of Ru, Rh or Os without moments, to which it gave under 2.3 eV, HSE06's gap was always wider than the measured one, by 0.35 eV on average."}, "notes": ["HSE06's band edges were sought on its k-mesh, at points where the ground state's bands lie at or near their edges, and where its own levels pointed to a narrower gap. So a place that symmetry doesn't fix is usually taken from those bands, and is only rough.", "The change that spin–orbit coupling makes to the gap is from HSE06 made self-consistent with it.", "Coordinates of k are in the reciprocal axes of the conventional cell."], "values": {"band_gap_eV": 1.29, "gap_type": "indirect, but nearly direct", "valence_top_at": "zone-boundary point k = (1, 0, 0)", "conduction_bottom_at": "near k = (0.33, 0, −0.02)", "least_direct_gap_eV": 1.3, "least_direct_gap_at": "zone-boundary point k = (0.5, 0.5, 0)", "band_gap_with_spin_orbit_eV": 1.18, "gap_type_with_spin_orbit": "indirect", "least_direct_gap_with_spin_orbit_eV": 1.22}, "structure": {"cell": {"a": 12.072, "b": 11.901, "c": 6.491, "beta": 90.37}, "sites": [["Y", "8f", 0.0771, 0.1842, 0.4873], ["Y", "8f", 0.1821, 0.0773, 0.0089], ["Os", "4e", 0, 0.9927, 0.25], ["Cl", "8f", 0.1206, 0.3035, 0.1014], ["Cl", "8f", 0.1958, 0.3844, 0.6014]], "relaxed_in": "r²SCAN+rVV10", "starting_structure": "a calculated one from the Open Quantum Materials Database"}, "ground_state": {"method": "r²SCAN+rVV10", "program": "dft", "energy_above_hull_meV_per_atom": 0, "band_gap_eV": 0.86, "band_gap_with_spin_orbit_eV": 0.74, "magnetic_order": "none"}, "run_times": {"this_property": ["HSE06 single point with band energies (18 atoms, 45 k-points, bands at 7 k-points): 42 s on 32 vCPUs (Intel Xeon).", "HSE06 single point with band energies (18 atoms, 8 k-points, bands at 2 k-points): 17 s on 16 vCPUs (Intel Xeon).", "HSE06 single point (18 atoms, 45 k-points): 61 s on 32 vCPUs (Intel Xeon).", "HSE06+SOC single point with band energies (18 atoms, 8 k-points, bands at 2 k-points): 2.1 min on 32 vCPUs (Intel Xeon).", "Together these used 2.1 vCPU-hours."]}}